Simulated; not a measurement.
{"formula": "YCoGa", "space_group": "Pnma", "property": "Bader charges", "method": {"name": "r²SCAN, with Bader's analysis of the density", "program": "our DFT code", "known_error": "In our tests on over 100 crystals, our DFT code's and VASP's mean charges of an element differed by 0.01 e in the median, and by about 0.3 e at most, in perchlorates, where our DFT code's match a calculation with all the electrons."}, "notes": ["A Bader charge is not an oxidation state: in a salt it's usually smaller, and in an alloy it also counts how the atoms share the space.", "Our own script averages the atoms' charges, and gives any maximum of the density on a bond between two like atoms of a non-metal or metalloid to those atoms.", "Electrons between the atoms, as in an electride, count as an atom's unless the density has a maximum there.", "The remaining notes are on the crystal's structure and ground state.", "r²SCAN puts the magnetic metals Cr, Fe and Co too low in energy beside many of their compounds, so one that has been made can seem unstable, most of all where that element is among its competing phases.", "A non-collinear magnetic order, of which none was calculated, may be lower.", "r²SCAN can give a metal moments that are too large, or that the real one lacks, and can choose the wrong order."], "caution": "The crystal's structure or ground state is in some doubt; see the notes after the results.", "values": {"mean_charges_e": {"Y": 1.56, "Co": -0.78, "Ga": -0.78}, "mean_basin_volumes_Å3": {"Y": 15.9, "Co": 18.1, "Ga": 20.6}}, "structure": {"cell": {"a": 7.214, "b": 4.419, "c": 6.848}, "sites": [["Y", "4c", 0.0207, 0.25, 0.1954], ["Co", "4c", 0.3447, 0.25, 0.9284], ["Ga", "4c", 0.1937, 0.25, 0.6041]], "relaxed_in": "r²SCAN", "starting_structure": "a calculated one from the Materials Project"}, "ground_state": {"method": "r²SCAN", "program": "our DFT code", "energy_above_hull_meV_per_atom": 52, "magnetic_order": "antiferromagnetic"}, "notes_on_the_results": {"notes": ["The remaining notes are on the crystal's structure and ground state.", "Learned potentials relaxed some other structures of this formula and put them higher, and DFT didn't calculate them, so one may still be lower."]}, "run_times": {"this_property": ["Our DFT code, r²SCAN single point with Bader charges (12 atoms, 400 k-points, spin-polarised): 91 s on 16 vCPUs (AMD EPYC)."]}}